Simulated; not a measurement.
{"formula": "Rb2PbHgI6", "space_group": "P1", "property": "relaxed structure and formation energy", "method": {"name": "r²SCAN+rVV10", "program": "dft"}, "notes": ["The values with spin–orbit coupling rest on a further run, with no atom moved. All the others leave it out. In our tests on four compounds of Pb, formation energies lay 0.12 eV per atom below measured enthalpies on average without the coupling, and 0.03 below with it.", "The hull is built from a list of measured and predicted phases of these elements, in the same method. Most of those were relaxed by a learned potential and then loosely by DFT, which in a few left the potential's cell as it was.", "Without spin–orbit coupling, which lowers free atoms of Tl, Pb, Bi and Po, the cohesive energy is too high.", "A label such as Rb1 counts that element's sites, in the structure's order.", "The formation energy is relative to bcc Rb, fcc Pb, solid Hg and solid I₂.", "Our list of phases has no other structure of this formula, so none was compared.", "Without spin–orbit coupling, the gap in r²SCAN+rVV10 of a halide of Tl or Pb is typically about 10% too narrow.", "With spin–orbit coupling a gap in r²SCAN+rVV10 is usually too narrow, so it needn't be nearer the real one than the gap without."], "caution": "Some of these results are doubtful; see the notes after them.", "structure": {"cell": {"a": 7.887, "b": 8.819, "c": 8.727, "alpha": 123.29, "beta": 100.66, "gamma": 103.39}, "sites": [["Rb", "1a", 0, 0, 0], ["Rb", "1a", 0.3415, 0.8345, 0.4855], ["Pb", "1a", 0.2224, 0.4443, 0.7275], ["Hg", "1a", 0.7724, 0.6162, 0.2561], ["I", "1a", 0.4926, 0.8635, 0.9344], ["I", "1a", 0.4084, 0.2379, 0.4567], ["I", "1a", 0.3834, 0.379, 0.0476], ["I", "1a", 0.9361, 0.4402, 0.4049], ["I", "1a", 0.8518, 1.0043, 0.5715], ["I", "1a", 0.9403, 0.5812, -0.0091]], "relaxed_in": "r²SCAN+rVV10", "before_relaxation": {"source": "a calculated one from the Alexandria database", "space_group": "P1", "cell": {"a": 8.436, "b": 8.748, "c": 8.975, "alpha": 118.01, "beta": 103.01, "gamma": 104.21}, "sites": [["Rb", "1a", 0, 0, 0], ["Rb", "1a", 0.3391, 0.8193, 0.4309], ["Pb", "1a", 0.1276, 0.3933, 0.6821], ["Hg", "1a", 0.7375, 0.5473, 0.2305], ["I", "1a", 0.3254, 0.8073, 0.8337], ["I", "1a", 0.3479, 0.2584, 0.4693], ["I", "1a", 0.3564, 0.4005, 0.0401], ["I", "1a", 0.8079, 0.2898, 0.318], ["I", "1a", 0.8298, 0.9216, 0.5365], ["I", "1a", 0.9151, 0.5645, 0.0007]]}}, "values": {"formation_energy_eV_per_atom": -0.972, "energy_above_hull_meV_per_atom": 54, "cohesive_energy_eV_per_atom": 2.4, "band_gap_eV": 2.15, "gap_is_direct": true, "least_direct_gap_eV": 2.15, "density_g_per_cm3": 4.88, "volume_Å3_per_atom": 45.59, "magnetic_order": "none", "formation_energy_with_spin_orbit_eV_per_atom": -0.946, "band_gap_with_spin_orbit_eV": 1.87, "least_direct_gap_with_spin_orbit_eV": 1.95, "dimensions_of_bonding": 3, "is_polar": true, "nearest_neighbours_Å": {"Hg–I": 2.78, "Pb–I": 2.97, "Rb–I": 3.57}, "neighbours": {"Rb1": "7 I (6 at 3.57 to 3.78 and 1 at 4.37 Å) [1 more I at 4.62 Å]", "Rb2": "8 I (6 at 3.63 to 3.88 and 2 at 4.48 to 4.50 Å) and 1 Hg at 4.04 Å [2 more I at 5.28 to 5.29 Å]", "Pb": "6 I at 2.97 to 3.60 Å [PbI₆ octahedron, uneven bonds, angles 71 to 101°]", "Hg": "4 I (2 at 2.78, 1 at 2.81 and 1 at 2.88 Å) [HgI₄ tetrahedron, angles 103 to 114°]", "I1": "1 Pb at 3.01 Å and 3 Rb (1 at 3.72, 1 at 3.74 and 1 at 4.37 Å)", "I2": "1 Pb at 2.97 Å and 2 Rb at 3.63 and 3.69 Å", "I3": "1 Hg at 2.81 Å, 1 Pb at 3.25 Å (Hg–I–Pb 109°) and 3 Rb (1 at 3.72, 1 at 3.88 and 1 at 4.48 Å)", "I4, I5 and I6": "1 Hg at 2.78 to 2.88 Å, 1 Pb at 3.24 to 3.60 Å and 2 Rb at 3.57 to 3.84 Å"}, "lowest_mixture_of_other_formulas": [{"formula": "RbHgI3", "space_group": "P2_1/c", "share_of_atoms": 0.5, "formation_energy_eV_per_atom": -0.901, "structure_is_from": "Alexandria"}, {"formula": "RbPbI3", "space_group": "Pnma", "share_of_atoms": 0.5, "formation_energy_eV_per_atom": -1.152, "structure_is_from": "the Materials Project"}], "energy_above_that_mixture_meV_per_atom": 54}, "notes_on_the_results": {"notes": ["DFT reaches this structure both by itself and after a learned potential has taken the relaxation's first steps. No distortion of lower symmetry was looked for, except any that an order of spins or orbitals brings, so the crystal may be unstable against one.", "The crystal's relaxation moved far from the starting structure.", "Through its 6 I, Pb shares corners with 4 Hg. Through its 4 I, Hg shares corners with 4 Pb. That count leaves out Rb.", "No moments survive from a start with parallel spins.", "The band gap is direct, at the zone-boundary point k = (0, 0.5, −0.5). The valence bands are as high at a point near k = (0.04, −0.35, 0.54), to within 0.01 eV. Here k is in the reciprocal axes of the conventional cell."], "on_the_method": {"known_error": "On compounds with a large volume per atom in our tests, it missed measured formation enthalpies by 0.06 eV per atom and volumes by 1.7% on average. Its competing phases and elements may have used any of our builds. Put on one zero, their energies agreed within 0.13 meV per atom in nine of ten, but about one magnetic run in fifty ended in another state."}}, "run_times": {"relaxation_and_ground_state": ["The learned potential PET-MAD, first guess at the structure, which DFT may not use (10 atoms): 9 s on 4 vCPUs (AMD EPYC).", "r²SCAN+rVV10 single point, 2 runs (10 atoms, 3×3×3 k-mesh, spin-polarised): 19 to 22 s each on 16 vCPUs (Intel Xeon).", "r²SCAN+rVV10 single point (10 atoms, 3×3×3 k-mesh): 22 s on 4 vCPUs (Intel Xeon).", "r²SCAN+rVV10 relaxation, 6 runs (10 atoms): from 13 s (3×3×3 k-mesh, 2 steps) to 39 s (3×3×3 k-mesh, 8 steps) on 16 vCPUs, summing to 2.6 min.", "r²SCAN+rVV10 single point with band energies, 2 runs (10 atoms, 3×3×3 k-mesh): 12 s (bands at 38 k-points) and 37 s (bands at 124 k-points) on 16 vCPUs.", "r²SCAN+rVV10+SOC single point with band energies, 2 runs (10 atoms, 3×3×3 k-mesh): 25 s (bands at 13 k-points) and 28 s (with a search for the band edges over many further k-points) on 16 vCPUs.", "Together these used 82 vCPU-minutes."]}}